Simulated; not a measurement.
{"formula": "Sm2Mo3O12", "space_group": "C2/c", "property": "dielectric response", "method": {"name": "r²SCAN perturbation theory, at 0 K", "program": "our DFT code", "known_error": "In our tests against measurements, in r²SCAN, electronic permittivities under 5, in transition metals' compounds, were typically 10% off (4 crystals), and static ones under 20 were 4% off (85, mostly measured at room temperature); in oxides with 4f in the core, three electronic ones were within 7% and four static ones under 30 were 1 to 22% off."}, "notes": ["The indices and the reflectance, at normal incidence, hold well below the gap and above the vibrations, and the polarisability is by Clausius and Mossotti's relation. A single permittivity is a mean over directions, and the single index and the reflectance follow from the mean electronic permittivity. The principal indices are listed lowest first, and the birefringence is their spread.", "Tensors have x along a and y in the plane of a and b, and a Born tensor is that of the atom at its site's listed position, with a row for each direction of the field. An element's sites are numbered in the structure's order.", "The listed frequencies are harmonic, at Γ and transverse, with each degenerate set given once. Stability away from Γ wasn't calculated.", "The remaining notes are on the crystal's structure and ground state.", "Sm is calculated as trivalent, with its 4f electrons held in the core, so their moment and levels are left out. Its PAW file is pslibrary's, regenerated with an added f projector that was set by agreement with VASP.", "Sm's empty 4f level may really lie below the conduction band, and narrow the gap.", "The gap in r²SCAN is usually too narrow, unless a real 4f level lies inside it."], "caution": "The crystal's structure or ground state is in some doubt; see the notes after the results.", "values": {"static_permittivity": 11.5, "electronic_permittivity": 4.0, "ionic_permittivity": 7.47, "refractive_index": 2.0, "principal_refractive_indices": [1.981, 1.988, 2.032], "birefringence": 0.051, "reflectance_below_the_gap": 0.111, "electronic_polarisability_Å3_per_formula_unit": 28.4, "static_permittivity_tensor": [[12.7, 0, 1.2], [0, 9.59, 0], [1.2, 0, 12.1]], "electronic_permittivity_tensor": [[4.08, 0, 0.09], [0, 3.95, 0], [0.09, 0, 3.97]], "born_charges_e": [{"site": "Sm", "mean": 4.65, "tensor": [[4.81, 0.19, -0.27], [0.04, 4.36, -0.24], [0.28, -0.03, 4.79]]}, {"site": "Mo1", "mean": 4.67, "tensor": [[4.05, 0, 0.68], [0, 4.96, 0], [-0.29, 0, 4.99]]}, {"site": "Mo2", "mean": 4.92, "tensor": [[5.36, -0.18, 0.49], [-0.04, 4.82, -0.1], [0.11, -0.6, 4.58]]}, {"site": "O1", "mean": -1.99, "tensor": [[-3.21, -0.73, 0.11], [-0.78, -1.71, -0.41], [-0.04, -0.61, -1.04]]}, {"site": "O2", "mean": -1.73, "tensor": [[-1.08, -0.36, -0.41], [-0.59, -2.48, -1.24], [-0.39, -1.22, -1.63]]}, {"site": "O3", "mean": -2.17, "tensor": [[-1.21, -0.46, -0.52], [-0.54, -2.14, -0.98], [-0.46, -0.89, -3.15]]}, {"site": "O4", "mean": -2.34, "tensor": [[-3.81, -0.82, 0.18], [-0.72, -1.98, 0.37], [0.21, 0.24, -1.21]]}, {"site": "O5", "mean": -1.73, "tensor": [[-1.93, 1.26, 0.35], [1.18, -2.03, -0.51], [0.47, -0.44, -1.23]]}, {"site": "O6", "mean": -1.96, "tensor": [[-0.95, -0.21, -0.27], [-0.11, -1.31, 0.8], [-0.04, 0.75, -3.61]]}], "infrared_active_frequencies_cm-1": [50, 62, 103, 104, 112, 117, 122, 130, 144, 146, 159, 166, 184, 196, 197, 202, 203, 228, 232, 256, 264, 278, 309, 319, 321, 326, 333, 350, 370, 379, 387, 393, 408, 420, 460, 463, 692, 695, 733, 757, 773, 773, 832, 870, 889, 920, 925, 933], "permittivity_that_each_adds": [0.0, 0.02, 0.0, 0.1, 0.01, 0.15, 0.12, 0.37, 0.02, 1.76, 1.09, 0.14, 0.02, 0.16, 0.07, 0.3, 0.06, 0.16, 0.17, 0.0, 0.31, 0.18, 0.14, 0.28, 0.0, 0.01, 0.17, 0.0, 0.03, 0.0, 0.0, 0.02, 0.0, 0.09, 0.03, 0.05, 0.44, 0.04, 0.18, 0.18, 0.16, 0.11, 0.18, 0.06, 0.0, 0.01, 0.04, 0.01], "other_optical_frequencies_cm-1": [53, 56, 90, 97, 105, 107, 118, 121, 123, 147, 149, 157, 162, 167, 174, 204, 205, 212, 222, 240, 245, 259, 270, 271, 305, 305, 331, 351, 357, 366, 366, 389, 394, 396, 400, 403, 406, 468, 472, 735, 736, 769, 769, 783, 794, 828, 852, 912, 916, 917, 933], "highest_polar_longitudinal_frequency_cm-1": 962}, "measured": ["Measured on Sm2(MoO4)3 (phase not stated): static permittivity 12 (298 K)."], "structure": {"cell": {"a": 7.562, "b": 11.47, "c": 11.587, "beta": 108.93}, "sites": [["Sm", "8f", 0.1665, 0.1233, 0.0911], ["Mo", "4e", 0, 0.8709, 0.25], ["Mo", "8f", 0.1498, 0.3874, 0.5631], ["O", "8f", 0.0434, 0.4622, 0.9102], ["O", "8f", 0.0536, 0.2835, 0.4507], ["O", "8f", 0.1257, 0.2078, 0.8872], ["O", "8f", 0.1425, 0.0439, 0.4565], ["O", "8f", 0.167, 0.0408, 0.7193], ["O", "8f", 0.2415, 0.3123, 0.7026]], "relaxed_in": "r²SCAN", "starting_structure": "a calculated one from the Materials Project"}, "ground_state": {"method": "r²SCAN", "program": "our DFT code", "energy_above_hull_meV_per_atom": 0, "magnetic_order_without_4f_moments": "none"}, "notes_on_the_results": {"notes": ["Of the 7.47 that the ions add to the mean permittivity, 1.76 comes from the vibration at 146 cm⁻¹ (kinetic energy 56% O and 36% Sm) and 1.09 from that at 159 cm⁻¹ (56% O, 26% Sm and 18% Mo). The lowest vibration that adds 0.1 or more is at 104 cm⁻¹ (58% Mo and 32% O), and adds 0.10. The polar vibrations' mean frequency, weighted by what each adds and taken over inverse squares, is 183 cm⁻¹.", "The lowest optical vibration's kinetic energy is 46% Sm, 33% Mo and 21% O, and the highest one's 96% O.", "The structure's symmetry forbids piezoelectricity.", "The remaining notes are on the crystal's structure and ground state.", "Learned potentials relaxed some other structures of this formula and put them higher, and DFT didn't calculate them, so one may still be lower."]}, "run_times": {"this_property": ["Our DFT code, r²SCAN DFPT Γ-point phonons, permittivity and Born charges with their ground state (34 atoms, 24 k-points, 64-point k-mesh for the field's response in a reduced basis): 41 min on 16 vCPUs (Intel Xeon)."]}}